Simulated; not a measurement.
{"formula": "Tl3NpBr6", "space_group": "P2_1/c", "property": "Mössbauer parameters", "of": {"nucleus": "237Np"}, "method": {"name": "r²SCAN", "program": "dft", "known_error": "In our tests its isomer shifts missed 6 measured ones by 6 mm/s on average, of a range of 92."}, "notes": ["The parameters are for atoms at rest. They are calculated with harder PAW data than usual. Velocities are for the γ ray of 59.54 keV. They are calculated without the U, on the structure and in the magnetic order that r²SCAN+U gave. The coupling is eQVzz, for the ground level's tabulated quadrupole moment Q of +3886 mb (Stone, IAEA, INDC(NDS)-0833, 2021).", "The isomer shift is against NpAl₂, from the density at the nucleus by a straight line that is fitted to the measured shifts of 6 sites. So few sites, of which only one is in a metal, make the known error itself unsure. The one of Np(VI) was missed by 16 mm/s when it was left out of the fit. We haven't compared this nucleus's calculated couplings with measured ones.", "Spin–orbit coupling is left out, which can move the gradients at and beside Tl and Np. In our tests it moved some heavy elements' by next to nothing, and Bi's in Bi₂Se₃ by over half.", "The gradients are those of the magnetic state, whose order, uneven filling of the orbitals or slight distortion can give a site a gradient or an asymmetry that the structure's symmetry forbids.", "The remaining notes are on the crystal's structure and ground state.", "The ground state's moments on neptunium are the spins alone, without the orbital moments that spin–orbit coupling brings. The real moments on neptunium, and their order, may be quite different, or they may vanish.", "With spin–orbit coupling a gap in r²SCAN+U is usually too narrow, so it needn't be nearer the real one than the gap without.", "r²SCAN+U can choose the wrong magnetic order, or give one to a crystal that really has none."], "caution": "The crystal's structure or ground state is in some doubt; see the notes after the results.", "structure": {"cell": {"a": 7.675, "b": 8.714, "c": 13.042, "beta": 120.99}, "sites": [["Tl", "2a", 0, 0, 0], ["Tl", "4e", 0.1973, 0.0909, 0.7369], ["Np", "2d", 0.5, 0, 0.5], ["Br", "4e", 0.1345, 0.1657, 0.4477], ["Br", "4e", 0.2686, 0.7153, 0.4206], ["Br", "4e", 0.4146, 0.0682, 0.2603]], "relaxed_in": "r²SCAN+U (U = 1 eV on Np)", "starting_structure": "a calculated one from the Alexandria database"}, "values": {"sites": {"Np": {"isomer_shift_mm_per_s": 29, "quadrupole_coupling_mm_per_s": null}}}, "ground_state": {"method": "r²SCAN+U", "program": "dft", "energy_above_hull_meV_per_atom": 28, "magnetic_order": "ferromagnetic", "kind_of_order_is_decided_in_this_method": false}, "notes_on_the_results": {"notes": ["At Np the calculation gives a quadrupole coupling eQVzz of −11.56 mm/s, from Vzz = −5.91 at 42° to its shortest bond (to Br) and η = 0.29, with Vzz in 10²¹ V/m².", "No quadrupole coupling is given as a value, since the f shell may be partly filled, and this calculation can't be relied on for which of its orbitals are filled.", "No hyperfine field is given, since at Np it usually comes mostly from the 5f electrons' orbital moment, which needs spin–orbit coupling.", "The remaining notes are on the crystal's structure and ground state.", "The magnetic order is undecided, since the lowest states are too close to rank with confidence. The spins lie 7.7 Å or more apart and hardly couple, so they would be paramagnetic at all but the lowest temperatures.", "The electrons with a U may settle in several states, and this is the lowest that a search found in this cell."]}, "run_times": {"this_property": ["r²SCAN single point (20 atoms, 12 k-points, spin-polarised): 1.7 min on 4 vCPUs (Intel Xeon).", "r²SCAN single point (20 atoms, 60 k-points, spin-polarised): 62 s on 16 vCPUs (Intel Xeon).", "r²SCAN single point with electric field gradients (20 atoms, 60 k-points, spin-polarised, 800 eV cutoff): 9.2 min on 16 vCPUs (Intel Xeon).", "Together these used 2.8 vCPU-hours."]}}